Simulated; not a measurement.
{"formula": "PtRhSe4", "space_group": "C2/m", "property": "Bader charges", "method": {"name": "r²SCAN+rVV10, with Bader's analysis of the density", "program": "our DFT code", "known_error": "In our tests on over 100 crystals, our DFT code's and VASP's mean charges of an element differed by 0.01 e in the median, and by about 0.3 e at most, in perchlorates, where our DFT code's match a calculation with all the electrons."}, "notes": ["A Bader charge is not an oxidation state: in a salt it's usually smaller, and in an alloy it also counts how the atoms share the space.", "Our own script averages the atoms' charges, and gives any maximum of the density on a bond between two like atoms of a non-metal or metalloid to those atoms.", "Electrons between the atoms, as in an electride, count as an atom's unless the density has a maximum there.", "The values leave out spin–orbit coupling."], "structure": {"cell": {"a": 11.93, "b": 3.702, "c": 6.433, "beta": 122.7}, "sites": [["Pt", "2a", 0, 0, 0], ["Rh", "2d", 0, 0.5, 0.5], ["Se", "4i", 0.1277, 0, 0.4644], ["Se", "4i", 0.3725, 0, 0.0427]], "relaxed_in": "r²SCAN+rVV10", "starting_structure": "a calculated one from the Alexandria database"}, "values": {"mean_charges_e": {"Pt": 0.14, "Rh": 0.31, "Se": -0.11}, "mean_basin_volumes_Å3": {"Pt": 17.8, "Rh": 15.5, "Se": 21.6}}, "ground_state": {"method": "r²SCAN+rVV10", "program": "our DFT code", "energy_above_hull_meV_per_atom": 19, "magnetic_order": "none"}, "run_times": {"this_property": ["Our DFT code, r²SCAN+rVV10 single point with Bader charges (6 atoms, 864 k-points): 11 s on 16 vCPUs (AMD EPYC)."]}}